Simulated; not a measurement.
{"formula": "Al2GeTe", "space_group": "I-42d", "property": "Seebeck coefficient against doping and temperature", "of": {"carriers": "electrons"}, "method": {"name": "Boltzmann equation at a constant relaxation time, on HSE06's bands with spin–orbit coupling, as our own script fitted them to its levels and r²SCAN's", "program": "The DFT code and BoltzTraP2 26.3.1", "known_error": "In our only tests with gaps over 1 eV in r²SCAN, on three oxides and TiCoSb, whose gaps reach 2.2 eV, it fell short of all 14 measured coefficients, typically by a third."}, "notes": ["BoltzTraP2 interpolated the bands from 221 k-points that symmetry leaves distinct, and misses further points near the edges by about 1 meV.", "Each mass is that of one parabolic band with as many electrons and the same conductivity or Seebeck coefficient.", "The values without an axis are for grains of all orientations side by side.", "While one sign of carrier conducts, the coefficient depends on how the relaxation time changes with energy, and not on its length. The second set of values has scattering in proportion to the density of states, which in doped crystals missed measurements by more, nearly always falling short, and sometimes had the wrong sign.", "Doping only moves the Fermi level in the static crystal's bands, which is crude at 10²¹ per cm³. Phonon drag and polarons are left out, and whether the crystal can be so doped or so heated isn't calculated.", "The remaining notes are on the crystal's structure and ground state.", "The gap in r²SCAN+rVV10 is typically 20 to 30% too narrow, by our tests.", "With spin–orbit coupling a gap in r²SCAN+rVV10 is usually too narrow, so it needn't be nearer the real one than the gap without."], "caution": "Some of these results are doubtful; see the notes after them.", "values": {"net_doping_per_cm3": [1e+18, 1e+19, 1e+20, 1e+21], "seebeck_coefficient_microvolt_per_K": {"300 K": [-478, -283, -115, -33], "600 K": [-574, -377, -191, -69], "900 K": [-635, -438, -247, -105]}, "seebeck_coefficient_with_scattering_by_density_of_states_microvolt_per_K": {"300 K": [-415, -226, -73, -17], "600 K": [-512, -316, -136, -33], "900 K": [-569, -372, -184, -51]}, "seebeck_coefficient_by_axis_microvolt_per_K": {"a": {"300 K": [-474, -280, -115, -34], "600 K": [-575, -378, -193, -70], "900 K": [-637, -440, -249, -106]}, "c": {"300 K": [-489, -292, -114, -30], "600 K": [-572, -374, -185, -65], "900 K": [-628, -430, -239, -102]}}, "conductivity_over_relaxation_time_1e18_per_ohm_m_s": {"300 K": [0.075, 0.74, 7.1, 54], "600 K": [0.069, 0.68, 6.6, 54], "900 K": [0.064, 0.64, 6.2, 54]}, "conductivity_over_relaxation_time_by_axis_1e18_per_ohm_m_s": {"a": {"300 K": [0.086, 0.85, 7.9, 64], "600 K": [0.078, 0.78, 7.5, 64], "900 K": [0.073, 0.73, 7.1, 64]}, "c": {"300 K": [0.052, 0.53, 5.3, 34], "600 K": [0.05, 0.49, 4.8, 35], "900 K": [0.045, 0.45, 4.3, 35]}}, "undoped_seebeck_coefficient_microvolt_per_K": {"900 K": -131}, "undoped_seebeck_coefficient_with_scattering_by_density_of_states_microvolt_per_K": {"900 K": -52}, "undoped_seebeck_coefficient_by_axis_microvolt_per_K": {"a": {"900 K": -170}, "c": {"900 K": -17}}, "undoped_conductivity_over_relaxation_time_1e18_per_ohm_m_s": {"900 K": 0.00098}, "undoped_conductivity_over_relaxation_time_by_axis_1e18_per_ohm_m_s": {"a": {"900 K": 0.0011}, "c": {"900 K": 0.00076}}, "undoped_carriers_of_each_sign_per_cm3": {"900 K": 8700000000000000.0}, "fermi_level_above_the_conduction_band_bottom_eV": {"300 K": [-0.07, -0.01, 0.08, 0.34], "600 K": [-0.21, -0.09, 0.05, 0.33], "900 K": [-0.37, -0.19, 0.0, 0.31]}, "conductivity_mass_in_electron_masses": {"300 K": [0.38, 0.38, 0.4, 0.52], "600 K": [0.41, 0.41, 0.43, 0.52], "900 K": [0.44, 0.44, 0.45, 0.52]}, "seebeck_mass_in_electron_masses": {"300 K": [0.89, 0.89, 0.92, 1.1], "600 K": [0.93, 0.94, 0.96, 1.2], "900 K": [1.0, 1.0, 1.0, 1.3]}, "highest_power_factor_over_relaxation_time_1e10_W_per_m_K2_s": {"300 K": 9.4, "600 K": 26, "900 K": 60}, "doping_at_that_power_factor_per_cm3": {"300 K": 7e+19, "600 K": 3e+20, "900 K": 1e+21}, "seebeck_coefficient_at_that_power_factor_microvolt_per_K": {"300 K": -134, "600 K": -128, "900 K": -105}, "gap_of_these_bands_eV": 1.45}, "structure": {"cell": {"a": 5.963, "c": 11.924}, "sites": [["Al", "8d", 0.207, 0.25, 0.125], ["Ge", "4a", 0, 0, 0], ["Te", "4b", 0, 0, 0.5]], "relaxed_in": "r²SCAN+rVV10", "starting_structure": "a calculated one from the Alexandria database"}, "ground_state": {"method": "r²SCAN+rVV10", "program": "dft", "energy_above_hull_meV_per_atom": 0, "magnetic_order": "none"}, "notes_on_the_results": {"notes": ["The bands are r²SCAN's, corrected by a fit to HSE06's own levels at 42 k-points. Near the edges the fit misses a point that is left out of it by about 3 meV, on average.", "The bands have a gap of 1.45 eV, against a gap of 1.20 eV in r²SCAN with spin–orbit coupling.", "Within 0.3 eV of their bottom, the conduction bands have minima at Γ (one valley) and at the zone-boundary point k = (0, 0, 1) (one valley, shared by 2 bands, 0.01 eV higher). Here k is in the reciprocal axes of the conventional cell. Valleys with a barrier of under 15 meV between them count as one.", "The undoped values hang on the gap, and the coefficient above all on the assumption that electrons and holes have the same relaxation time. At 900 K they hold only for a perfect crystal, since a real one's defects can outnumber so few carriers. At 300 and 600 K the gap is too wide for the sums to give them.", "The highest power factor is sought among the dopings of 10¹⁷ to 10²¹ per cm³ that give the coefficient the carriers' own sign, and leave the Fermi level within 0.5 eV of the gap. At 900 K it is still rising at one of those limits."]}, "run_times": {"this_property": ["r²SCAN single point, 2 runs (8 atoms): 4 s (75 k-points) and 7 s (200 k-points) on 4 vCPUs (Intel Xeon 6975P-C).", "r²SCAN single point with band energies, 2 runs (8 atoms, 75 k-points): 8 s (bands at 23 k-points) and 28 s (bands at 49 k-points) on 4 vCPUs (Intel Xeon).", "r²SCAN+SOC single point with band energies, 3 runs (8 atoms, 75 k-points): from 14 s (bands at 27 k-points) to 28 s (bands at 120 k-points) on 16 vCPUs (AMD EPYC), summing to 69 s.", "r²SCAN+SOC single point with band energies, 4 runs (8 atoms, 75 k-points): from 12 s (bands at 4 k-points) to 15 s (bands at 8 k-points) on 4 vCPUs (AMD EPYC), summing to 54 s.", "Gaussian-process model of a hybrid's correction to the bands, 3 runs: 2 s each on 4 vCPUs (AMD EPYC), summing to 6 s.", "HSE06+SOC single point with band energies, 2 runs (8 atoms, 32 k-points, light settings): 86 s (bands at 15 k-points) and 2.1 min (bands at 19 k-points) on 16 vCPUs (AMD EPYC).", "BoltzTraP2, band interpolation and Boltzmann transport (8 atoms, 20 bands, 221 irreducible k-points): 16 s on 4 vCPUs (AMD EPYC).", "BoltzTraP2, band interpolation and search for valleys (8 atoms, 20 bands, 221 irreducible k-points): 11 s on 4 vCPUs (AMD EPYC).", "Together these used 85 vCPU-minutes."]}}